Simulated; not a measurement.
{"fragment": "cyclo[CH2CH2CH2CH2CH2]", "formula": "C5H10", "face": "Ru(10-15)", "about": "Part of a network of reactions for the thermal atomic layer deposition of Ru on itself. The slab was cut from the crystal at rev-vdW-DF2's lattice (a = 2.711, c = 4.276 Å), and is 7.2 Å thick, with its lowest 50% of atoms held. It has narrow (0001) terraces, between steps of both close-packed sorts. In rev-vdW-DF2's tests of this slab with Cl, CO and an adatom, a finer k-mesh than the energies' moved an energy of adsorption by up to 0.01 eV (0.6%), a wider cell (where the site was the same) by 0.01 eV (0.6%), and more held layers by 0.13 eV (7.0%), where the percentages are of those energies' mean size.", "method": "Plane-wave PAW DFT. rev-vdW-DF2 made the structures and vibrations, from starts that learned potentials proposed, and r²SCAN+rVV10, optB88-vdW and RPBE are single points on those structures. optB88-vdW is close kin to rev-vdW-DF2, so their agreement shows little, and RPBE has no dispersion, so it binds large fragments too weakly. A star marks what is adsorbed. Each fragment is alone in its cell on a clean face, where a film that grows is crowded and rough. Energies are electronic, with no zero-point energy unless they say so. The slab is Ru80, with its lowest 40 atoms held, in a cell of 1.35 nm² by 25 Å, with a dipole correction. Its k-mesh is 2×2 shifted for structures and 3×3 for energies, which are extrapolated from a Gaussian smearing of 0.2 eV. Each energy had a search for lower electronic states. rev-vdW-DF2's also tested for a magnet, and the other methods have spin only where it found one. Free molecules and solids were relaxed in rev-vdW-DF2 too, in cells and meshes of their own, and each method has one cutoff for them and the slab. Atoms count as bonded within 1.22 times the sum of their covalent radii plus 0.1 Å, and hollows of different stacking aren't told apart. Wavenumbers are with the slab held still, so by the reduced mass the stretch of a bond to one of its atoms is too low, by up to about half where that atom is much the lighter.", "search": "The learned potential PET-MAD relaxed 112 starts, which were made by docking it at random sites. It then tried 96 changes to the lowest. Another learned potential relaxed 144 more starts. DFT relaxed 5 of the proposed structures.", "known_errors": ["Against 9 binding energies of H, O and small molecules on Ru, Rh and Ir, derived from measurements, the mean absolute error was 0.33 eV (29% of the mean size) in rev-vdW-DF2, 0.49 (43%) in r²SCAN+rVV10, 0.33 (29%) in optB88-vdW and 0.29 (25%) in RPBE. In rev-vdW-DF2, all of them were too strong. RPBE's error is mostly that of NH₃ and two alkanes, which it binds too weakly or not at all. In rev-vdW-DF2, 7 differences between them of over 0.2 eV (0.61 on average) were 25% off, and 100% had the right sign. So rev-vdW-DF2 missed our pass mark (0.2 eV and 25%, with differences under 50% off and 85% right in sign). Trends between faces are barely tested. No measured case had a halogen, a precursor or a large ligand, or was on Mo or a compound.", "A random 75 early fragments were searched again, about three times as hard and from another seed. In rev-vdW-DF2 that found a state over 0.1 eV lower (3% of a mean formation energy) in 6 of them, by at most 0.8 eV. The larger ones among them had had about 50 to 65 starts on PET-MAD, where later ones have 112."], "adsorption_energy_eV": {"reaction": "cyclo[CH2CH2CH2CH2CH2](g) → cyclo[CH2CH2CH2CH2CH2]*", "rev-vdW-DF2": -0.79, "r²SCAN+rVV10": -1.04, "optB88-vdW": -0.79, "RPBE": 0.24, "range": "1.28 eV, 179% of their mean size (0.25 eV without RPBE)", "signs": "differ, but only by RPBE's"}, "formation_energy_eV": {"reaction": "5 CH4(g) → cyclo[CH2CH2CH2CH2CH2]* + 5 H2(g)", "rev-vdW-DF2": 2.67, "r²SCAN+rVV10": 2.88, "optB88-vdW": 2.68, "RPBE": 4.34, "range": "1.67 eV, 53% of their mean size (0.21 eV without RPBE)", "signs": "agree"}, "desorption": {"about": "Whole, by detailed balance with an ideal gas, assuming that every collision sticks with no barrier, on 15 sites a nm². It may react sooner. The adsorbate's atoms vibrate harmonically on a rigid slab, with imaginary modes and those under 50 cm⁻¹ raised to that, which understates the entropy of what is loosely bound.", "°C": [200, 300, 400], "rev-vdW-DF2_zero_point_change_on_adsorbing_eV": -0.05, "free_energy_of_adsorption_at_10_Pa_eV": {"rev-vdW-DF2": [0.41, 0.66, 0.91], "r²SCAN+rVV10": [0.16, 0.41, 0.66], "optB88-vdW": [0.41, 0.66, 0.91]}, "log10_rate_constant_per_s": {"rev-vdW-DF2": [8.4, 9.8, 10.8], "r²SCAN+rVV10": [5.7, 7.6, 8.9], "optB88-vdW": [8.3, 9.8, 10.7], "range": [2.7, 2.2, 1.9]}, "unbound_at_this_structure_or_too_weakly_bound_for_a_rate_in": ["RPBE"]}, "in_rev-vdW-DF2": {"bonded": "H to 1 Ru (×2)", "bonds_to_the_slab_Å": {"H3–Ru(s)": [2.0], "H5–Ru(s)": [2.0]}, "own_bonds_Å": {"C1–H3": 1.15, "C1–C4": 1.53, "C4–H5": 1.15, "C4–C7": 1.55, "C7–C10": 1.53, "C1–C13": 1.55, "C10–C13": 1.53}, "bader_charge_e": 0.01, "bader_charges_e": {"C1": -0.05, "C4": -0.05, "C7": 0.05, "C10": 0.04, "C13": 0.05}, "work_function_eV": {"clean": 4.87, "with_it": 4.25}, "d_band_centre_of_the_bonded_atoms_when_clean_eV": -1.32, "largest_move_of_a_slab_atom_Å": 0.05, "wavenumbers_cm-1": "38 54 72 101 120 122 228 280 541 624 798 827 842 873 889 900 964 980 1012 1028 1118 1129 1140 1199 1213 1224 1246 1271 1294 1298 1430 1432 1441 1443 1451 2383 2413 2869 2879 2902 2940 2943 2994 2996 3000", "poses_and_their_eV_above_it_on_the_structures_mesh": [["H to 1 Ru (×2)", 0.0], ["no bond to the slab", 0.1], ["no bond to the slab", 0.11]], "structure_Å": "C1 0.00 0.00 2.09; H2 1.04 -0.33 2.29; H3 -0.39 -0.42 1.10; C4 -0.16 1.53 2.09; H5 -0.63 1.85 1.10; H6 0.79 2.07 2.28; C7 -1.25 1.85 3.14; H8 -1.85 2.73 2.85; H9 -0.78 2.07 4.11; C10 -2.06 0.55 3.22; H11 -2.68 0.49 4.12; H12 -2.73 0.49 2.34; C13 -1.00 -0.55 3.14; H14 -0.49 -0.67 4.11; H15 -1.41 -1.53 2.85; Ru(s) 1.21 -0.48 -0.11; Ru(s) 0.91 2.24 -0.11"}, "run_times": ["a search for a fragment's poses with the learned potential PET-MAD (95 atoms): 714 s on 16 vCPUs (AMD EPYC).", "relaxations with a learned potential, and not DFT (95 atoms): 32 s on one shared H100.", "rev-vdW-DF2 relaxation of a slab, 6 runs (80 to 95 atoms): 45 to 954 s each on 16 vCPUs (AMD EPYC, Intel Xeon).", "rev-vdW-DF2 single point on a slab, with a search for lower electronic states, 3 runs (80 to 95 atoms): 31 to 488 s each on 16 vCPUs (AMD EPYC).", "r²SCAN+rVV10 single point on a slab, with a search for lower electronic states, 2 runs (80 to 95 atoms): 170 to 401 s each on 16 vCPUs (AMD EPYC, Intel Xeon).", "optB88-vdW single point on a slab, with a search for lower electronic states, 2 runs (80 to 95 atoms): 45 to 85 s each on 16 vCPUs (AMD EPYC, Intel Xeon).", "RPBE single point on a slab, with a search for lower electronic states, 2 runs (80 to 95 atoms): 39 to 243 s each on 16 vCPUs (AMD EPYC, Intel Xeon).", "rev-vdW-DF2 force constants of an adsorbate by finite differences in the DFT code, 3 runs (95 atoms): 686 to 1,642 s each on 16 vCPUs (AMD EPYC, Intel Xeon)."]}